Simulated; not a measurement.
{"formula": "Co6Al5Si", "space_group": "Cmmm", "property": "surface energy and work function", "of": {"face": "(0 2 1)", "terminations": ["Al, with Co at 0.37 Å and Al at 0.66 Å beneath it as cut", "Co, with Al at 0.31 Å and Co at 0.66 Å beneath it as cut"]}, "method": {"name": "r²SCAN on a slab", "program": "dft", "known_error": "In our r²SCAN tests on four faces of Fe and Ni, work functions were 0.25 to 1.0 eV too low, and Fe's mean surface energy matched measurement; other magnets' are untested."}, "notes": ["Those differ slightly, which adds to the error of any difference between the runs, and can by itself fail a check.", "The slab was started in the crystal's magnetic order, and no other was tried at the face.", "The surface stress is rough: in our test on one face of a metal, it went from 0.8 to 1.9 N/m with the mesh and the thickness.", "The moments are sizes, for each element's outermost atoms, however deep those lie. Each is within a sphere whose radius is about 0.4 of its atom's shortest bond, so a change in that bond at the face changes the value by that alone.", "The slab's two sides differ, so its energy and stress are their means, and any pair of numbers is in the order of the terminations.", "The slab is bare and stoichiometric. A learned potential (PET-OMat) chose its cut and starting positions, from which r²SCAN relaxed it, with its middle held. A reconstruction may have been missed, and no other thickness was tried.", "The remaining notes are on the crystal's structure and ground state.", "r²SCAN can give a metal moments that are too large, or that the real one lacks, and can choose the wrong order."], "structure": {"cell": {"a": 4.016, "b": 12.056, "c": 5.549}, "sites": [["Co", "4k", 0, 0, 0.2591], ["Co", "8n", 0, 0.3372, 0.2541], ["Al", "2b", 0.5, 0, 0], ["Al", "4i", 0, 0.1672, 0], ["Al", "4j", 0, 0.169, 0.5], ["Si", "2c", 0.5, 0, 0.5]], "relaxed_in": "r²SCAN", "starting_structure": "a calculated one from the Alexandria database", "slab": {"atoms": 36, "thickness_A": 12.2, "surface_cell": {"a": 4.02, "b": 8.44, "gamma": 103.8}}}, "values": {"mean_surface_energy_J_per_m2": 2.56, "work_function_eV": [4.36, 4.13], "mean_tensile_surface_stress_averaged_over_directions_N_per_m": 2.2, "outer_atoms_move_out_from_slab_middle_A": [{"Al": -0.07}, {"Co": -0.14}], "moment_within_spheres_of_topmost_atoms_μB": [{"Co": 1.32}, {"Co": 1.74}], "their_moment_within_spheres_in_the_crystal_μB": [{"Co": 0.68}, {"Co": 0.65}]}, "ground_state": {"method": "r²SCAN", "program": "dft", "energy_above_hull_meV_per_atom": 0, "magnetic_order": "antiferromagnetic"}, "notes_on_the_results": {"notes": ["The cut breaks 39.5 Co–Al (2.42 to 2.49 Å), 15.2 Co–Co (2.73 to 2.88 Å), 12.2 Al–Al (2.77 to 2.85 Å), 9.1 Al–Si (2.77 to 2.86 Å) and 3.0 Co–Si (2.39 Å) bonds per nm², for the two new faces together.", "Another cut of this face gives 2.58 J/m², as the mean of its two sides."]}, "run_times": {"this_property": ["The learned potential PET-OMat, first guess at the structure, which DFT may not use (12 atoms): 8 s on 4 vCPUs (AMD EPYC).", "The learned potential PET-OMat, screening and relaxations of candidate slabs, 4 runs: from 50 s (at most 96 atoms, 1 face) to 1.8 min (at most 96 atoms, 13 faces) on 16 vCPUs, summing to 5.2 min.", "r²SCAN relaxation in a fixed cell (24 atoms, 63 k-points, spin-polarised, cell with vacuum, 5 steps): 2.7 min on 4 vCPUs (Intel Xeon 6975P-C).", "r²SCAN single point (24 atoms, 140 k-points, spin-polarised, cell with vacuum): 3.9 min on 4 vCPUs (AMD EPYC 9R45).", "r²SCAN single point (12 atoms, 1,540 k-points, spin-polarised): 25 min on 4 vCPUs (Intel Xeon Platinum 8488C).", "r²SCAN relaxation in a fixed cell, 4 runs (spin-polarised, cell with vacuum): from 80 s (24 atoms, 81 k-points, 7 steps) to 6.8 min (72 atoms, 25 k-points, 5 steps) on 16 vCPUs (AMD EPYC), summing to 14 min.", "r²SCAN single point, 8 runs (spin-polarised): from 59 s (12 atoms, 2,352 k-points) to 6.6 min (72 atoms, 49 k-points, cell with vacuum) on 16 vCPUs (AMD EPYC), summing to 25 min.", "Together these used 14 vCPU-hours.", "These runs were for 5 cuts of its faces together."]}}